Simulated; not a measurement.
{"formula": "C12H8O3", "space_group": "P-1", "property": "orbital make-up of the electronic states", "method": {"name": "r²SCAN+rVV10, with Löwdin's projections of the states", "program": "our DFT code", "known_error": "In our tests on 61 crystals, our DFT code and VASP agreed within 0.05 eV on a centre and 1 point on a share nine times in ten, but another choice of orbitals often changes a share by 10 to 60% of itself, and typically moves a centre by 0.1 eV, or by 0.3 for an early metal's d and 0.7 for a metal's p."}, "notes": ["Our DFT code projects the states on free atoms' orbitals, made orthogonal by Löwdin's method, and our own script averages over energy, so counts and shares are approximate.", "A shell's centre is the mean energy of the middle 80% of its filled states, over all its element's atoms, and its marks are the means around their 10% and 90% points. Its count includes its share of the bonds, so a formally empty shell has one too.", "What a shell has below the lowest energy that is counted, as in the 2s bands of N, O and F, is left out, so its count can be short.", "Energies are from the valence-band top, and states are counted down to −12 eV. A shell may have gaps between its marks, so its centre is a mean and needn't be a level. Weight in a distant band can pull a mark far out, and the centre too.", "The shares of the highest filled and the lowest empty state are means over any states that are degenerate with them. Those within 0.3 eV can differ, since a flatter band nearby can outweigh that state.", "The rest of the states lies in shells that aren't named, such as most elements' outer s, or in no orbital, as between the atoms.", "The remaining notes are on the crystal's structure and ground state.", "In a crystal of molecules, the gap in r²SCAN+rVV10 was typically 35 to 45% narrower than by G₀W₀ in our tests."], "structure": {"cell": {"a": 7.087, "b": 7.212, "c": 9.154, "alpha": 70.27, "beta": 81.67, "gamma": 75.22}, "sites": [["C", "2i", 0.0177, 0.1769, 0.0711], ["C", "2i", 0.0401, 0.5321, 0.6886], ["C", "2i", 0.0499, 0.9455, 0.7842], ["C", "2i", 0.0709, 0.3899, 0.8329], ["C", "2i", 0.0794, 0.6823, 0.0631], ["C", "2i", 0.1532, 0.3945, 0.3519], ["C", "2i", 0.2146, 0.1757, 0.0395], ["C", "2i", 0.2722, 0.6071, 0.1056], ["C", "2i", 0.2888, 0.9446, 0.2844], ["C", "2i", 0.3066, 0.4629, 0.2503], ["C", "2i", 0.3565, 0.0594, 0.1456], ["C", "2i", 0.4113, 0.8155, 0.4147], ["H", "2i", 0.159, 0.5858, 0.6112], ["H", "2i", 0.1832, 0.2801, 0.4637], ["H", "2i", 0.3566, 0.859, 0.5193], ["H", "2i", 0.3918, 0.6572, 0.027], ["H", "2i", 0.405, 0.6576, 0.4397], ["H", "2i", 0.4561, 0.3989, 0.2832], ["H", "2i", 0.4381, 0.1691, 0.6162], ["H", "2i", 0.5098, 0.0618, 0.1259], ["O", "2i", 0.097, 0.9404, 0.3178], ["O", "2i", 0.2166, 0.9629, 0.7387], ["O", "2i", 0.2508, 0.3025, 0.8961]], "relaxed_in": "r²SCAN+rVV10", "starting_structure": "a measured one from the Crystallography Open Database"}, "values": {"filled_shells": {"C 2p": {"electrons_per_atom": 2.6, "centre_eV": -5.29, "lower_mark_eV": -9.5, "upper_mark_eV": -1.4}, "H 1s": {"electrons_per_atom": 0.7, "centre_eV": -5.88, "lower_mark_eV": -9.6, "upper_mark_eV": -3.7}, "O 2p": {"electrons_per_atom": 4.2, "centre_eV": -4.98, "lower_mark_eV": -9.0, "upper_mark_eV": -1.7}}, "shares_within_0.3_eV_of_the_valence_band_top_percent": {"C 2p": 82, "O 2p": 15, "H 1s": 2, "the rest": 1}, "shares_within_0.3_eV_of_the_conduction_band_bottom_percent": {"C 2p": 79, "O 2p": 14, "H 1s": 4, "the rest": 3}, "shares_of_the_highest_filled_state_percent": {"C 2p": 80, "O 2p": 16, "H 1s": 2, "the rest": 1}, "shares_of_the_lowest_empty_state_percent": {"C 2p": 80, "O 2p": 11, "H 1s": 5, "the rest": 4}}, "ground_state": {"method": "r²SCAN+rVV10", "program": "our DFT code", "energy_above_hull_meV_per_atom": 227, "magnetic_order": "none"}, "run_times": {"this_property": ["Our DFT code, r²SCAN+rVV10 single point with density of states (46 atoms, 48 k-points, 504-point k-mesh for the density of states): 2.0 min on 16 vCPUs (Intel Xeon)."]}}